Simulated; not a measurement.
{"formula": "Tl2Mo9S11", "space_group": "R-3", "property": "electric field gradients and quadrupole couplings", "method": {"name": "r²SCAN", "program": "dft", "known_error": "In our tests on 74 crystals, none a known magnet or with a U, 83 quadrupole couplings lay typically 10% from the measured ones, but small ones can be far off, and in four salts with nearly degenerate d orbitals Fe's Mössbauer splittings were mostly 1.6 to 3 times too large."}, "notes": ["The gradients are for atoms at rest. Vzz is the tensor's principal value of largest size. A coupling is the size of eQVzz/h, for the isotope's tabulated quadrupole moment Q (Stone, IAEA, INDC(NDS)-0833, 2021). A site's number counts its element's sites in the structure's order.", "Spin–orbit coupling is left out, which can move the gradients at and beside Tl. In our tests it moved some heavy elements' by next to nothing, and Bi's in Bi₂Se₃ by over half.", "We haven't compared a gradient at Tl1 and Tl2 with measurement, so the known error doesn't cover it.", "The gradients are those of the magnetic state, whose order, uneven filling of the orbitals or slight distortion can give a site a gradient or an asymmetry that the structure's symmetry forbids. Where it makes a site's atoms differ, the largest is given. An NQR line leaves out the hyperfine field of that order, which would split it."], "caution": "Some of these results are doubtful; see the notes after them.", "values": {"sites": {"Tl1": {"Vzz_1e21_V_per_m2": -17.0, "asymmetry": 0.0}, "Tl2": {"Vzz_1e21_V_per_m2": -8.39, "asymmetry": 0.0}, "Mo1": {"Vzz_1e21_V_per_m2": -7.77, "asymmetry": 0.52, "isotope": "95Mo", "quadrupole_coupling_size_MHz": 4.13, "highest_NQR_line_MHz": 1.18}, "Mo2": {"Vzz_1e21_V_per_m2": -3.32, "asymmetry": 0.55, "isotope": "95Mo", "quadrupole_coupling_size_MHz": 1.77, "highest_NQR_line_MHz": 0.504}, "Mo3": {"Vzz_1e21_V_per_m2": 3.08, "asymmetry": 0.21, "isotope": "95Mo", "quadrupole_coupling_size_MHz": 1.64, "highest_NQR_line_MHz": 0.487}, "S1": {"Vzz_1e21_V_per_m2": 0.52, "asymmetry": 0.0, "Vzz_axis": "along c", "isotope": "33S", "quadrupole_coupling_size_MHz": 0.878, "highest_NQR_line_MHz": 0.439}, "S2": {"Vzz_1e21_V_per_m2": 1.22, "asymmetry": 0.0, "Vzz_axis": "along c", "isotope": "33S", "quadrupole_coupling_size_MHz": 2.05, "highest_NQR_line_MHz": 1.03}, "S3": {"Vzz_1e21_V_per_m2": -3.53, "asymmetry": 0.5, "Vzz_axis": "at 52° to its shortest bond (to Mo)", "isotope": "33S", "quadrupole_coupling_size_MHz": 5.92, "highest_NQR_line_MHz": 3.08}, "S4": {"Vzz_1e21_V_per_m2": -4.28, "asymmetry": 0.72, "Vzz_axis": "at 50° to its shortest bond (to Mo)", "isotope": "33S", "quadrupole_coupling_size_MHz": 7.19, "highest_NQR_line_MHz": 3.89}, "S5": {"Vzz_1e21_V_per_m2": -0.81, "asymmetry": 0.97, "isotope": "33S", "quadrupole_coupling_size_MHz": 1.37, "highest_NQR_line_MHz": 0.784}}}, "structure": {"cell": {"a": 9.408, "c": 35.406}, "sites": [["Tl", "6c", 0, 0, 0.1673], ["Tl", "6c", 0, 0, 0.2697], ["Mo", "18f", 0.0095, 0.8414, 0.4693], ["Mo", "18f", 0.0128, 0.8462, 0.5949], ["Mo", "18f", 0.0117, 0.8423, 0.032], ["S", "6c", 0, 0, 0.0844], ["S", "6c", 0, 0, 0.3527], ["S", "18f", 0.019, 0.6401, 0.6399], ["S", "18f", 0.0189, 0.6421, 0.0777], ["S", "18f", 0.0203, 0.6492, 0.199]], "relaxed_in": "r²SCAN", "starting_structure": "a measured one from the Crystallography Open Database"}, "ground_state": {"method": "r²SCAN", "program": "dft", "energy_above_hull_meV_per_atom": 8, "magnetic_order": "ferromagnetic", "kind_of_order_is_decided_in_this_method": false}, "notes_on_the_results": {"notes": ["By Löwdin's projections, S2's p orbital along the axis of Vzz holds 1.44 electrons, and the two across it 1.50 each on average; S3's p orbital along the axis of Vzz holds 1.56 electrons, and the two across it 1.47 each on average; S4's p orbital along the axis of Vzz holds 1.58 electrons, and the two across it 1.47 each on average. These counts move charge from anions to cations, so they compare only between sites with like neighbours, and to about 0.03 electron. In our tests an imbalance of under 0.2 electron followed the gradient poorly.", "At Tl1, Tl2, Mo1, Mo2 and Mo3, a coarser mesh of k-points may change the gradient by up to a quarter, or by 0.04 × 10²¹ V/m² where it is small.", "Where the asymmetry is near 1, Vzz's sign and axis say little.", "The remaining notes are on the crystal's structure and ground state.", "The magnetic order is undecided, since the lowest states are too close to rank with confidence. DFT often gives a metal weak moments that the real one lacks, so this one's may not be real.", "The ground state's Fermi level lies about 0.4 eV below a gap of about 1.0 eV, with 6 holes between them for every 44 atoms."]}, "run_times": {"this_property": ["r²SCAN single point with electric field gradients, 2 runs (44 atoms, spin-polarised): 2.3 min (81 k-points) and 5.8 min (196 k-points) on 16 vCPUs (Intel Xeon).", "r²SCAN single point (44 atoms, 128 k-points, spin-polarised): 2.9 min on 16 vCPUs (AMD EPYC).", "Together these used 2.9 vCPU-hours."]}}